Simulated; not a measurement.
{"film": "amorphous In–Ga–Zn oxide (In:Ga:Zn = 1:3:2)", "defect": "one added H", "method": "Plane-wave PAW DFT in VASP 6.6.1, with the potentials In_d, Ga_d_GW, Zn, O and H, at 450 eV, in a periodic amorphous cell of about 72 metal atoms, made self-consistent at the one k-point (¼, ¼, ¼). Each run begins with a rough one in PBEsol, which in a charged cell gives a BRMIX warning, as it starts from neutral atoms. Every run is a single point at a structure that r²SCAN relaxed in our DFT code, in a cell that a learned potential had quenched. A defect's structure is a minimum from a search about one site. It needn't be the lowest there, nor its charge the stable one. The cell has one defect for about 100 O, and a uniform background cancels any charge. Its O are matched to the perfect film's by the least movement, which also names any vacant site, and a distance from the defect is from the nearest of that site and its H. r²SCAN and LAK are meta-GGAs, and HSE06 is a screened hybrid. A quadrupole coupling, as NMR sees it, is C_Q = eQV_zz/h, where V_zz is the largest principal value in size of the electric field gradient at the nucleus, with the atoms at rest and no spin. η is that tensor's asymmetry, from 0 to 1, and near 1 the sign of C_Q means little. Q is 2.85783 for ²H, −25.58 for ¹⁷O, 772 for ¹¹⁵In, 107 for ⁷¹Ga and 122 for ⁶⁷Zn, in mb (Pyykkö, Mol. Phys. 116, 1328, 2018), the last good to 8%. The cores are frozen, so their polarisation is left out. The atoms described are any H, any hydroxyl's O, the nearest metal to any H on metal and, where electrons are trapped, the nearby metal or pair of metals whose spheres gain most s electrons in r²SCAN. Beside an H, those must also match the metals that hold the electrons in our DFT code. If that leaves no O or no metal, the most changed one is added, which is that within 4 Å whose 1s level the defect moves most, up or down. In, Ga and Zn count as bonded to O within 2.65, 2.35 and 2.5 Å, and to H within 2.45, 2.2 and 2.25, and H to O within 1.3.", "film's_making": "The film is modelled by 8 cubic, periodic and stoichiometric cells of 168 atoms, with no surface and no hydrogen of their own. A learned potential cooled each from a melt, at 10 K/ps from 1,900 to 700 K, at no pressure. r²SCAN relaxed the cells to zero pressure, though a cube keeps a shear stress of about 1 GPa, and aged them: it put a vacancy (neutral, and +2) or a proton at each O, or a hydride beside each metal atom, relaxed, undid that and relaxed again, and kept any form that was over 0.04 eV lower with no O–O or metal–metal bond. A wider search can still find lower ones. A sputtered or ALD film isn't made so, and its structure may differ.", "known_errors": "Against PySCF's r²SCAN with all electrons in 11 small molecules, the gradients at In, Ga and Zn were on average 10 to 12% too small with the usual potentials, and 2 to 4% with semicore ones, which free the next s and p shells. With either they were about 4% too small at O, and 3% too large at H. In four cells of amorphous InGaZnO₄, semicore potentials raised In's by 10%, Ga's by 9% and Zn's by 4%. No value here is corrected for that. In five defects' cells with the usual potentials, a cutoff of 600 eV or four k-points moved an element's in r²SCAN by under 1% on average. No larger cell was tried, and no second code has repeated a film.", "lab_check": "Against seven measured couplings of Zn, Ga and O in crystalline oxides and hydroxides, r²SCAN's median miss was 20%, which misses our bar of 15%, LAK's 20% and HSE06's 18%. r²SCAN's were 20 to 26% too small at three Ga, 43% at the one Zn, and up to 17% too large at three O. With semicore potentials, which we tried afterwards, its median miss was 18%. We found none at In or H, or in a film.", "series": "Quadrupole couplings: added H atoms in amorphous In–Ga–Zn oxide (In:Ga:Zn = 1:3:2)", "cell": {"name": "cell 1, site 112", "atoms_with_no_defect": "In12 Ga36 Zn24 O96", "side_Å": 12.82, "film's_density_g/cm³": 5.48}, "charge": "−1", "hydrogen_is": "a hydroxyl", "atoms_within_4_Å_of_the_defect_or_described_below,_by_their_numbers_in_this_cell,_xyz_in_Å": "H 168: 0.00 0.00 0.00; O 95: 0.59 -0.71 0.30; O 147: -1.96 0.55 -1.04; Zn 68: -0.25 -1.48 2.10; O 112: -1.76 -0.17 1.93; In 0: 0.69 -2.06 -1.48; In 1: 2.50 0.51 0.77; O 106: 2.13 1.62 -0.88; O 90: 0.63 -0.55 -2.83; Ga 26: -2.82 0.63 0.61; Ga 44: -2.29 -1.02 -1.89; O 148: -1.52 -2.56 -1.16; Zn 58: 2.18 0.58 -2.47; O 151: 0.54 3.02 1.34; O 83: 2.05 0.76 2.78; O 125: 1.45 -3.43 -0.20; O 73: -2.66 2.49 0.88; Zn 59: 1.71 3.45 -0.33; O 152: 1.34 -2.12 2.95; Zn 64: -2.54 2.24 -2.02; Ga 38: -1.22 3.45 1.50; O 113: -1.41 -3.18 1.97; O 144: 3.70 -1.23 0.88; Ga 47: -5.18 0.26 0.90", "about_this_form": ["The perfect film here is a lower form of the cell, to which the search for this defect led.", "Its H is bonded as at charge +1, and metals nearby trap the two further electrons. Except in Ga-rich films with no In, such forms nearly always lie over their site's form at +1 in HSE06, even with the Fermi level at the conduction edge."], "nuclei": [{"nucleus": "²H of atom 168", "is": "a hydroxyl's H", "neighbours_(and_how_many_O_each_metal_has)": "nearest O at 0.974 and 2.28 Å; its O has Zn at 2.13 Å (4 O), In at 2.24 Å (5 O), In at 2.31 Å (5 O)", "C_Q_MHz": {"r²SCAN": 0.277, "LAK": 0.276, "HSE06": 0.278}, "η": {"r²SCAN": 0.01, "LAK": 0.01, "HSE06": 0.02}}, {"nucleus": "¹⁷O of atom 95", "is": "a hydroxyl's O", "neighbours_(and_how_many_O_each_metal_has)": "Zn at 2.13 Å (4 O), In at 2.24 Å (5 O), In at 2.31 Å (5 O); H at 0.974 Å", "from_the_defect_Å": 0.97, "in_the_perfect_film": "Ga at 1.95 Å (4 O), In at 2.14 Å (4 O), Zn at 2.20 Å (4 O), In at 2.30 Å (5 O)", "moved_from_there_Å": 0.38, "in_the_perfect_film_in_r²SCAN": {"C_Q_MHz": 2.97, "η": 0.87}, "C_Q_MHz": {"r²SCAN": -5.7, "LAK": -6.0, "HSE06": -5.67}, "η": {"r²SCAN": 0.16, "LAK": 0.14, "HSE06": 0.18}}, {"nucleus": "⁷¹Ga of atom 47", "is": "a metal with a share of the trapped electrons", "neighbours": "O at 1.85, 1.88 and 1.98 Å; nearest metal Ga at 2.40 Å", "from_the_defect_Å": 5.26, "in_the_perfect_film": "O at 1.81, 1.84, 1.92 and 1.93 Å; nearest metal Zn at 2.93 Å", "moved_from_there_Å": 0.99, "s_electrons_gained_in_r²SCAN": 0.11, "in_the_perfect_film_in_r²SCAN": {"C_Q_MHz": -20.4, "η": 0.49}, "C_Q_MHz": {"r²SCAN": -23.3, "LAK": -24.8, "HSE06": -24.4}, "η": {"r²SCAN": 0.79, "LAK": 0.74, "HSE06": 0.78}}, {"nucleus": "⁷¹Ga of atom 26", "is": "a metal with a share of the trapped electrons", "neighbours": "O at 1.86, 1.87 and 1.89 Å; nearest metal Ga at 2.40 Å", "from_the_defect_Å": 2.95, "in_the_perfect_film": "O at 1.82, 1.82, 1.84 and 1.95 Å; nearest metal Zn at 2.97 Å", "moved_from_there_Å": 1.48, "s_electrons_gained_in_r²SCAN": 0.1, "in_the_perfect_film_in_r²SCAN": {"C_Q_MHz": 27.0, "η": 0.35}, "C_Q_MHz": {"r²SCAN": -16.5, "LAK": -18.3, "HSE06": -17.5}, "η": {"r²SCAN": 0.61, "LAK": 0.55, "HSE06": 0.6}}], "other_atoms_within_4_Å": {"columns": "the atom (and its neighbours), its distance from the defect in Å, C_Q in MHz in the perfect film in r²SCAN, the same here in r²SCAN, LAK and HSE06, and η here in r²SCAN", "rows": ["O 147 (Ga2Zn) 2.28 5.76 3.92 3.70 4.06 0.51", "Zn 68 (4 O) 2.58 30.3 -27.2 -27.7 -28.3 0.79", "O 112 (Ga2Zn) 2.61 4.17 5.23 4.83 5.47 0.08", "In 0 (5 O) 2.63 -391 -439 -436 -468 0.46", "In 1 (5 O, was 4 O) 2.66 -294 -295 -291 -315 0.18", "O 106 (InZn2) 2.82 5.13 5.82 5.26 6.08 0.07", "O 90 (InGaZn) 2.95 5.30 4.84 4.57 4.99 0.41", "Ga 44 (4 O) 3.14 -10.8 -11.6 -11.8 -12.2 0.56", "O 148 (InGa2) 3.19 2.55 2.80 2.59 2.98 0.96", "Zn 58 (4 O) 3.35 18.5 25.0 25.6 25.5 0.26", "O 151 (GaZn2) 3.35 5.36 5.79 5.43 5.96 0.54", "O 83 (In2Zn2) 3.54 -2.34 2.75 2.49 2.89 0.49", "O 125 (InGaZn) 3.73 5.60 5.23 4.82 5.44 0.25", "O 73 (Ga2Zn) 3.75 4.25 -3.35 -3.11 -3.49 0.79", "Zn 59 (4 O) 3.86 -9.3 9.6 9.7 9.7 0.97", "O 152 (InZn2) 3.87 3.32 4.04 3.71 4.25 0.46", "Zn 64 (4 O) 3.94 23.9 24.4 24.9 24.6 0.33", "Ga 38 (4 O) 3.95 17.9 -23.6 -23.7 -25.0 0.41", "O 113 (Ga2Zn) 3.99 5.27 5.58 5.21 5.79 0.47", "O 144 (InZn3) 4.00 -3.07 -2.33 -2.22 -2.44 0.90"]}, "run_times": ["r²SCAN ground state, with core levels and field gradients, in VASP, 2 runs (168 to 169 atoms): 760 to 838 s each on 16 vCPUs (AMD EPYC, Intel Xeon).", "LAK ground state, with core levels and field gradients, in VASP (169 atoms): 1,008 s on 16 vCPUs (AMD EPYC).", "HSE06 ground state, with core levels and field gradients, in VASP (169 atoms): 3,633 s on 16 vCPUs (Intel Xeon)."]}